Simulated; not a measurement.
{"formula": "RbAgPu2Te4", "space_group": "Cmcm", "property": "Bader charges", "method": {"name": "r²SCAN+rVV10, with Bader's analysis of the density", "program": "our DFT code", "known_error": "In our tests on over 100 crystals, our DFT code's and VASP's mean charges of an element differed by 0.01 e in the median, and by about 0.3 e at most, in perchlorates, where our DFT code's match a calculation with all the electrons."}, "notes": ["Sites are numbered by element in the order of the structure's list, and are given only where an element's atoms differ by 0.05 e or more.", "A Bader charge is not an oxidation state: in a salt it's usually smaller, and in an alloy it also counts how the atoms share the space.", "Our own script averages the atoms' charges, and gives any maximum of the density on a bond between two like atoms of a non-metal or metalloid to those atoms.", "The values leave out spin–orbit coupling.", "The remaining notes are on the crystal's structure and ground state.", "A partly filled 5f shell has several states in r²SCAN, and a calculation can end in one that is up to 0.1 eV per atom above the lowest, with another gap and another ranking of the magnetic orders.", "r²SCAN+rVV10 can choose the wrong magnetic order, or give one to a crystal that really has none."], "caution": "The crystal's structure or ground state is in some doubt; see the notes after the results.", "structure": {"cell": {"a": 4.532, "b": 15.471, "c": 15.621}, "sites": [["Rb", "4c", 0, 0.1217, 0.25], ["Ag", "4c", 0, 0.8442, 0.25], ["Pu", "8f", 0, 0.3697, 0.065], ["Te", "4a", 0, 0, 0], ["Te", "4c", 0, 0.4474, 0.25], ["Te", "8f", 0, 0.2634, 0.607]], "relaxed_in": "r²SCAN+rVV10", "starting_structure": "a calculated one from the Alexandria database"}, "values": {"mean_charges_e": {"Rb": 0.79, "Ag": 0.03, "Pu": 1.6, "Te": -1.01}, "charges_of_unlike_sites_e": {"Te1": -1.17, "Te2": -0.86, "Te3": -1.0}, "mean_basin_volumes_Å3": {"Rb": 28.2, "Ag": 22.7, "Pu": 23.5, "Te": 44.0}}, "ground_state": {"method": "r²SCAN+rVV10", "program": "our DFT code", "energy_above_hull_meV_per_atom": 0, "magnetic_order": "antiferromagnetic"}, "notes_on_the_results": {"notes": ["The remaining notes are on the crystal's structure and ground state.", "The ground state's moments on plutonium are the spins alone, without the orbital moments that spin–orbit coupling brings. The real moments on plutonium, and their order, may be quite different, or they may vanish.", "In r²SCAN+rVV10, a gap as narrow as this crystal's is often half the real one, or less."]}, "run_times": {"this_property": ["Our DFT code, r²SCAN+rVV10 single point with Bader charges (16 atoms, 80 k-points, spin-polarised): 3.9 min on 16 vCPUs (Intel Xeon)."]}}